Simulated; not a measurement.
{"formula": "BaSr3Cu8(BO3)8", "space_group": "P222", "property": "effective masses", "method": {"name": "r²SCAN without spin–orbit coupling or phonons, as the bare bands' conductivity masses, averaged over each edge's carriers at 300 K", "program": "The DFT code and BoltzTraP2 26.3.1"}, "notes": ["A carrier's mass is the harmonic mean over directions.", "The distance to the next band is the least at one k-point, among the states within 0.1 eV of the edge.", "The moments are held in their order, which a real crystal may have lost at 300 K. Another order, even of nearly the same energy, can halve or double a heavy mass.", "Values are capped at 50 mₑ. A heavier mass is only rough, and the interpolation's noise can make it far too light.", "The calculated cell is nearly 2 copies of a smaller one. That folds the bands, so the next band can be the same one, brought from another wavevector.", "The remaining notes are on the crystal's structure and ground state.", "r²SCAN can choose the wrong magnetic order, or give one to a crystal that really has none."], "caution": "Some of these results are doubtful; see the notes after them.", "values": {"electron_mass_mₑ": 3.1, "electron_masses_by_direction_mₑ": {"along b": 1.4, "along c": 4.0, "along a": "over 50"}, "electron_density_of_states_mass_mₑ": 7.3, "effective_density_of_conduction_states_at_300_K_per_cm3": 4.9e+20, "distance_to_the_next_conduction_band_of_its_spin_eV": 0.0, "hole_mass_mₑ": 5.1, "hole_masses_by_direction_mₑ": {"along b": 3.0, "along c": 4.3, "along a": 47}, "hole_density_of_states_mass_mₑ": 6.9, "effective_density_of_valence_states_at_300_K_per_cm3": 4.5e+20, "distance_to_the_next_valence_band_of_its_spin_eV": 0.0}, "structure": {"cell": {"a": 6.828, "b": 9.017, "c": 9.027}, "sites": [["Ba", "1a", 0, 0, 0], ["Sr", "1b", 0.5, 0, 0], ["Sr", "1g", 0, 0.5, 0.5], ["Sr", "1h", 0.5, 0.5, 0.5], ["Cu", "4u", 0.2333, 0.3865, 0.8842], ["Cu", "4u", 0.2831, 0.1157, 0.3859], ["B", "4u", 0.2496, 0.297, 0.2051], ["B", "4u", 0.2656, 0.2062, 0.7024], ["O", "4u", 0.2221, 0.4016, 0.0979], ["O", "4u", 0.2469, 0.3552, 0.67], ["O", "4u", 0.2593, 0.1755, 0.8519], ["O", "4u", 0.257, 0.3292, 0.3545], ["O", "4u", 0.2677, 0.1478, 0.1743], ["O", "4u", 0.2918, 0.0989, 0.5977]], "relaxed_in": "r²SCAN", "starting_structure": "a calculated one from the Materials Project"}, "ground_state": {"method": "r²SCAN", "program": "dft", "energy_above_hull_meV_per_atom": 36, "magnetic_order": "antiferromagnetic"}, "notes_on_the_results": {"notes": ["Electrons: 1.40 mₑ along b, 3.96 along c and 460 along a, with a harmonic mean of 3.10. Their density-of-states mass, with all bands and valleys, is 7.27 mₑ. At the edge's own wavevector, the next band of its spin lies 0.01 eV higher. Among the states within 0.1 eV of the edge, that vertical distance falls to zero.", "The gap of these bands, 1.50 eV, is well under HSE06's, 3.84, but HSE06 can overstate the gaps of such compounds, so either may be the nearer.", "The remaining notes are on the crystal's structure and ground state.", "Without a U, the gap in r²SCAN of a compound with moments on an open d shell can be several times too narrow."], "on_the_method": {"known_error": "We have no test on magnets or on bands as narrow as its electrons' and holes', whose masses depend strongly on the functional, and whose real carriers often hop as small polarons."}}, "run_times": {"this_property": ["r²SCAN single point with band energies, 8 runs (44 atoms, 64 k-points, spin-polarised): from 1.9 min (bands at 33 k-points) to 7.9 min (bands at 258 k-points) on 16 vCPUs (AMD EPYC), summing to 38 min.", "BoltzTraP2, band interpolation and Boltzmann transport (44 atoms, 16 bands, 518 irreducible k-points): 16 s on 4 vCPUs (AMD EPYC).", "Together these used 10 vCPU-hours."]}}